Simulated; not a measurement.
{"formula": "RbZn4(BO3)3", "space_group": "P2/c", "property": "vacancy", "of": {"defect": "B vacancy", "site": ["B", "4g", 0.1897, 0.1531, 0.9535], "charge": 0}, "method": {"name": "r²SCAN supercell, relaxed in a fixed cell", "program": "dft", "known_error": "In 25 pure metals the vacancy's energy was 0.3 eV from the measured one on average and up to 1.1 eV off, and five vacancies other than O's in compounds with a gap were 0.2 to 1.1 eV too low; no alloy or metallic compound was checked, and of magnetic compounds only two oxides, whose O vacancies were 0.3 and 0.9 eV too high."}, "notes": ["It is in a supercell of 136 atoms that repeats every 12.1 Å.", "In the compound the chemical potential of B is at most its element's, and wherever it is lower, the vacancy costs less by as much.", "Only the neutral defect was calculated, though in a crystal with a gap a charged one may cost less.", "An element's sites are numbered in the order in which the structure lists them.", "The remaining notes are on the crystal's structure and ground state.", "The gap in r²SCAN is typically 20 to 30% too narrow, by our tests."], "caution": "Some of these results are doubtful; see the notes after them.", "structure": {"cell": {"a": 6.854, "b": 5, "c": 12.696, "beta": 92.46}, "sites": [["Rb", "2e", 0, 0.2289, 0.25], ["Zn", "4g", 0.209, 0.3348, 0.5609], ["Zn", "4g", 0.487, 0.1494, 0.1246], ["B", "2f", 0.5, 0.6538, 0.25], ["B", "4g", 0.1897, 0.1531, 0.9535], ["O", "2f", 0.5, 0.3773, 0.25], ["O", "4g", 0.0436, 0.2525, 0.8914], ["O", "4g", 0.2628, 0.1057, 0.4381], ["O", "4g", 0.2737, 0.2956, 0.0378], ["O", "4g", 0.4065, 0.2087, 0.669]], "relaxed_in": "r²SCAN", "starting_structure": "a measured one from the Crystallography Open Database"}, "values": {"formation_energy_with_its_atom_put_in_its_element_eV": 9.22, "the_same_with_no_atom_moved_eV": 10.86, "element_as": "α-rhombohedral B (space group R-3m)", "change_of_net_moment_muB": 1.0}, "ground_state": {"method": "r²SCAN", "program": "dft", "energy_above_hull_meV_per_atom": 4, "magnetic_order": "none"}, "notes_on_the_results": {"notes": ["Of the sites that DFT relaxed, the cheapest is B2.", "Relaxing moves the nearest atoms: 3 O by between 0.16 Å inwards and 0.14 Å outwards. That counts only the distance from the site, and the whole move is up to 1.08 Å. The distances that shorten by 0.4 Å or more, to under 3.6 Å, are 1 O–O from 2.40 to 1.35 Å, 1 O–Zn from 3.05 to 1.95 Å, 1 O–Zn from 3.49 to 2.61 Å, 1 O–Zn from 3.16 to 2.73 Å, 1 O–O from 3.29 to 2.86 Å, 1 B–O from 3.89 to 3.31 Å and 5 more, which may include new bonds.", "The crystal's gap in r²SCAN is 3.44 eV, and the vacancy leaves 1.0 electrons in it, about 0.4 eV above the valence band, and 1.0 empty states in it, about 1.6 eV above the valence band. Further filled levels lie up to about 0.2 eV above the valence band.", "Many real oxides, nitrides and halides trap a hole on one or two anions beside a cation's vacancy, and a functional without exact exchange tends to spread it. So such a vacancy's empty levels may lie much deeper in the gap, and nothing here shows that it is a shallow acceptor.", "A learned potential (PET-OMat) gave DFT its first guesses. It also pushed the atoms around this vacancy to look for other minima, and the lowest that it reached in that way led DFT to a higher form. Ten further starting structures for DFT had a new bond between two of the vacancy's anions, or one anion moved into the empty site. One of the second kind gave the lowest form. Also relaxed: B2 from its first guess, 0.15 eV higher (its largest move is O's 0.87 Å, its shortest new contact is O–O at 1.45 Å and its highest filled level lies about 0.3 eV above the valence band); B2 from a starting structure with bonded anions, 0.38 eV higher (its largest move is O's 0.80 Å and its shortest new contact is O–O at 1.42 Å); B2 from a pushed guess, 0.51 eV higher (its largest move is Zn's 0.86 Å and its shortest new contact is O–O at 1.50 Å); B2 from a starting structure with an anion in the empty site, 0.64 eV higher; B1 from a starting structure with an anion in the empty site, 0.70 eV higher; B1 from a pushed guess, 0.78 eV higher; B1 from the undistorted crystal, 1.40 eV higher; B1 from a starting structure with an anion in the empty site, 2.44 eV higher."]}, "run_times": {"this_property": ["The learned potential PET-OMat, relaxations of a supercell with a vacancy (135 atoms, 2 defect positions): 6.3 min on 16 vCPUs (AMD EPYC).", "r²SCAN relaxation in a fixed cell, 31 runs (4 k-points): from 45 s (136 atoms, 6 steps) to 3.4 min (135 atoms, spin-polarised, 12 steps) on 16 vCPUs, summing to 47 min.", "r²SCAN single point, 36 runs: from 11 s (34 atoms, 48 k-points) to 2.1 min (135 atoms, 4 k-points, spin-polarised) on 16 vCPUs, summing to 35 min.", "r²SCAN single point (34 atoms, 16 k-points): 16 s on 4 vCPUs (AMD EPYC).", "Together these used 24 vCPU-hours.", "Its runs, timed or not, include those on the perfect crystal, but not any shared ones behind its element's energy."]}}